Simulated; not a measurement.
{"material": "amorphous Al₀.₇Ti₀.₃O₁.₂N₀.₃ on GaN", "family": "amorphous insulators on GaN and silicon carbide", "design": {"channel": "GaN", "host": "Al", "guest": "Ti", "share": 0.3, "nitrogen": 0.2}, "what": "band alignment of amorphous Al₀.₇Ti₀.₃O₁.₂N₀.₃ on GaN(0001)", "method": "The line-up is the mean of 10 stacks in r²SCAN, and the insulator's edges are the median of 6 vibrating cells in dielectric-dependent PBE0. All were quenched with the learned potential PET-MAD. The channel's edges are HSE06's, with spin–orbit coupling. The code is our DFT code, but for the channel's lattice and spin–orbit shift and the permittivity, which are VASP's. The interfaces are abrupt, with no interlayer. A stack has a gap if r²SCAN gives it over 0.3 eV at its one k-point. The others are averaged in, and the barriers are unsound if they are the majority. The optical permittivity is from r²SCAN in VASP.", "check_against_measurements": {"summary": "Barriers for holes were compared with 18 photoemission values from three groups, mostly of simple oxides on GaN. A change of insulator within one group's values was 0.63 eV off, against 1.03 eV for predicting no change, but among the metal oxides alone it was hardly better than predicting no change. Barriers for electrons failed the same check (1.6 eV off, no better than no change), and oxynitrides, the interface's own dipole and the other properties are unchecked.", "properties": {"barrier for holes": {"bar": "missed, with an error in a change of 0.63 eV, where 0.5 was allowed and predicting no change gives 1.03", "least_change_taken_as_resolved": "0.65 eV"}}, "failed": {"barrier for electrons": "an error in a change of 1.63 eV, against a bar of 0.50 and 1.60 for predicting no change"}}, "known_limit": "Against 12 measured cases on GaN and SiC, ten of this method's conduction edges were within about 0.8 eV, as often high as low. MgO's was about 3 eV too low, and that of an oxide of Al and Ti 1.5 eV too high. So a change in the barrier for electrons between insulators was no better than predicting none.", "caveats": ["By our own rule, a cell is partly crystallised if its cations' strongest Bragg peak is over half a perfect crystal's. Glassy ones have 0.15 to 0.4 of it, and some lie between.", "The hybrid's gaps of these glasses can miss those of real films by about 2 eV either way. Silica's is 9.9 eV against a measured 8.9 (Afanas'ev and Stesmans, 2000), and MgO's barriers on GaN are 2.3 eV for holes and 0.1 for electrons, against a measured 1.2 and 2.8 (Supardan and colleagues, 2019)."], "why_null": "On GaN, this method put the conduction edge about 3 eV too low for MgO, and 1.5 eV too high for an oxide of Al and Ti, so it gives no barrier for electrons for insulators like those.", "against_photoemission": "This very pair wasn't compared. In the check's Al₀.₆₄Ti₀.₃₆O₁.₆₈ on GaN, the insulator's conduction edge over the channel's valence edge is 1.55 eV above one group's measured value, and the barrier for holes is 0.66 eV above one group's measured value. Nitrogen moves the valence edge, and this design may miss by another amount.", "percent_of_stacks_with_a_gap": 90.0, "channel_gap_ev": 3.154, "values": {"electron_barrier_ev": null, "hole_barrier_ev": 0.432, "insulator_gap_ev": 4.899, "density_g_cm3": 3.108, "optical_permittivity": 3.732}, "standard_errors_of_sampling": {"electron_barrier_ev": null, "hole_barrier_ev": 0.161, "insulator_gap_ev": 0.104, "density_g_cm3": 0.057, "optical_permittivity": 0.064}, "partly_crystallised_but_counted_with_the_rest": {"stacks": "0 of 10", "cells_of_the_glass": "0 of 6"}, "definitions": "The barrier for holes is the channel's valence edge less the insulator's, and that for electrons is the insulator's conduction edge less the channel's. By our own rule, the glass's valence edge passes over one filled level for every 20 anions, which in oxides usually puts it 0.2 to 0.7 eV under the highest, and with nitrogen can put it further. Its conduction edge passes over up to as many empty levels that are spread over fewer than ten atoms.", "run_times": ["r²SCAN and HSE06 on the channel's crystal in our DFT code (4 atoms): 11 s on 16 vCPUs (Intel Xeon).", "melt, quench and vibrations of the glass with PET-MAD, 6 runs (125 atoms): 2,879 to 2,995 s each on 4 vCPUs (AMD EPYC).", "r²SCAN relaxation of the glass in our DFT code, 6 runs (125 atoms): 216 to 622 s each on 16 vCPUs (Intel Xeon).", "levels of the glass in our DFT code, once with HSE06 and twice with dielectric-dependent PBE0, 6 runs (125 atoms): 297 to 568 s each on 16 vCPUs (Intel Xeon).", "melt and quench of the insulator on the channel with PET-MAD, 10 runs (301 atoms): 1,548 to 1,839 s each on 16 vCPUs (AMD EPYC).", "r²SCAN relaxation of the stack in our DFT code, 10 runs (391 atoms): 313 to 808 s each on 16 vCPUs (Intel Xeon)."]}